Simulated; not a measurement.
{"step": "Al(CH3)2Cl* → Al(CH3)Cl* + CH3*", "covered_by": "I*, 9 in the cell, or 6.4 a nm²", "face": "Al₃Ti(110)", "about": "Part of a network of reactions for the thermal atomic layer deposition of Al3Ti on itself. The slab was cut from the crystal at rev-vdW-DF2's lattice (a = 3.833, c = 8.610 Å), and is 8.1 Å thick, with its lowest 57% of atoms held and Al outermost. In rev-vdW-DF2 it had the lowest surface energy of 23 endings of 9 low-index faces that aren't polar, each in its smallest cell, at chemical potentials midway between those of the film's equilibria with its two neighbouring solids. In rev-vdW-DF2's tests of this slab with Cl, CO and an adatom, a finer k-mesh than the energies' moved an energy of adsorption by up to 0.03 eV (1.9%), a wider cell (where the site was the same) by 0.007 eV (0.5%), and more held layers by 0.07 eV (4.5%), where the percentages are of those energies' mean size.", "method": "Plane-wave PAW DFT in our DFT code. rev-vdW-DF2 made the structures and vibrations, from starts that learned potentials proposed, and r²SCAN+rVV10, optB88-vdW and RPBE are single points on those structures. optB88-vdW is close kin to rev-vdW-DF2, so their agreement shows little. RPBE has no dispersion, so it binds large fragments too weakly, to the slab and to each other. A star marks what is adsorbed. Energies are electronic, with no zero-point energy unless they say so. PET-MAD ran with D3 dispersion. The slab is Al66Ti18, with its lowest 48 atoms held, in a cell of 1.40 nm² by 27.5 Å, with a dipole correction. Its k-mesh is 2×2 shifted for structures and 3×3 shifted for energies, which are extrapolated from a Gaussian smearing of 0.2 eV. Each energy had a search for lower electronic states. rev-vdW-DF2's also tested for a magnet, and the other methods have spin only where it found one. In a bond or a structure the slab's atoms are marked (s) and the layer's (l), and z is from the slab's highest atom under the layer alone. Atoms count as bonded within 1.22 times the sum of their covalent radii plus 0.1 Å, and hollows of different stacking aren't told apart. Wavenumbers are with the slab held still, so by the reduced mass the stretch of a bond to one of its atoms is too low, by up to about half where that atom is much the lighter. The layer is held still too, so the stretch of a heavy atom's bond to one of its light atoms can be several times too low. The layer's copies are spectators, and whatever the equation names is added to them. Every structure has that same count, which stay whole on the slab but are arranged anew, and its energy is taken against the layer alone, as its own search arranged it, which needn't be the lowest way. What is added can squeeze the spectators into the rest of a small cell, which can cost more than on a wide face at this coverage. Only a metal atom that is added, bare or in a complex, may bond to spectators, and not if one of its ligands is their like. Any other bond to one counts as another species, and so as another step. Whether such a layer would form, or last at a process's temperature, isn't tested here. Each reactant and product is at its lowest found, in a cell of its own with the whole layer. But Al(CH3)2Cl* was sought by landing the free molecule, so a lower form may lie behind a barrier. A path may pass through such a form, and the values still count from the given one.", "the_layer_alone_in_rev-vdW-DF2": {"copies_by_their_bonds": {"I to 1 Al": 3, "I to 1 Al and 1 Ti": 2, "I to 2 Al and 1 Ti": 2, "I to 2 Al": 2}}, "search": "The learned potential PET-MAD began 18 scans and 40 guesses with the bonds half made, tried tops in 32 further arrangements of the spectators, and refined the lowest. DFT tried 1 of its lowest paths, and a lower one may exist. Moves between sites, of the spectators too, are taken to be faster than the step.", "known_errors": ["Against 15 barriers of small molecules on Ru, Rh, Ir and NiAl, derived from measurements (three are those of functionals that match molecular beams, one of them RPBE), the mean absolute error was 0.41 eV (46% of the mean size) in rev-vdW-DF2, 0.50 (55%) in r²SCAN+rVV10, 0.35 (39%) in optB88-vdW and 0.16 (18%) in RPBE. On average rev-vdW-DF2 put the 7 from the gas 0.56 eV (77%) too low, the 5 splittings on the surface 0.29 eV (31%) too low and the 3 recombinations 0.28 eV (22%) too high. In rev-vdW-DF2, 29 differences between them of over 0.2 eV (0.87 on average) were 58% off, and 86% had the right sign. So rev-vdW-DF2 missed our pass mark (0.2 eV and 25%, with differences under 50% off and 85% right in sign). RPBE met it. Trends between faces are barely tested. No measured case had a halogen, a precursor or a large ligand, or was on Mo or a silicide.", "In all 26 whole reactions that were checked against tabulated enthalpies (of metal halides, carbonyls and RuO₄), all four methods put the way from the gaseous precursor to the film too far uphill, by a mean 1.6 to 1.9 eV a molecule (47% to 57% of the mean size). Their spread doesn't show this error, and how it's shared among the steps is unknown.", "That check is of clean faces. Among spectators only two values were checked, water's binding among O on Ru and CO's barrier to burning among O on Rh (with 0.44 of a layer, against the measured 0.5), and the mean absolute error was 0.18 eV (20% of the mean size) in rev-vdW-DF2, 0.33 (37%) in r²SCAN+rVV10, 0.18 (21%) in optB88-vdW and 0.27 (30%) in RPBE. These are too few for a pass.", "A lower arrangement may exist. A fragment that is no step's reactant has seldom had such a start.", "Of 161 random states and tops on covered faces, a search twice as long from another seed found one lower by over 0.1 eV for 29 (18%), by 1.12 eV at most, and only a higher one for 25. It found one for 1 of the 2 that had none.", "In 14 random cases with no spin in the narrower cells, VASP's r²SCAN+rVV10 gave the saddles' heights over their two ends within 0.008 eV of this program's on average (1.0% of their mean size), and 0.04 eV at worst."], "outcome": "The top is a saddle that was converged on DFT's forces, with a negative curvature along its mode. DFT relaxations from its two sides gave the structures before and after it. Those could stop at 0.05 eV/Å, so either may be a shelf and no true minimum. It's the highest point of a path of several stages, not all of which DFT followed. The reactants are still whole on both sides of this saddle, so it only changes how they're bound. A further search went on from there towards the products, and its top lies 0.03 eV lower in rev-vdW-DF2.", "top_above_the_reactants_eV": {"covered": {"r²SCAN+rVV10": 1.88, "optB88-vdW": 2.01, "RPBE": 2.64}}, "top_above_the_free_molecule_eV": {"covered": {"r²SCAN+rVV10": 1.3, "optB88-vdW": 1.44, "RPBE": 3.21, "signs": "agree"}}, "rates": {"about": "By transition-state theory, at kT/h over the highest in free energy of the top and the two sides, with no tunnelling, diffusion or count of equivalent paths. Where two fragments meet, a constant is per site, and is to be multiplied by both coverages. The adsorbate's atoms vibrate harmonically on a rigid slab, with imaginary modes and those under 50 cm⁻¹ raised to that, which understates the entropy of what is loosely bound. They leave out the layer's own vibrations and the entropy of its arrangements. The products apart have no energy here, so no rise to them is counted.", "°C": [200, 300, 400], "forward": {"rev-vdW-DF2_zero_point_change_to_the_top_eV": 0.01, "rev-vdW-DF2_prefactor_over_the_top_at_300_°C_per_s": "1.4e+11", "log10_rate_constant_per_s": {"rev-vdW-DF2": [-8.4, -5.0, -2.7], "r²SCAN+rVV10": [-8.9, -5.4, -3.0], "optB88-vdW": [-10.4, -6.6, -4.0], "RPBE": [-17.1, -12.2, -8.7], "range": [8.7, 7.2, 6.0], "range_without_RPBE": [2.0, 1.6, 1.3]}}, "from_the_gas": {"about": "Of an ideal gas that is trapped at every collision, and then either leaves or takes this step, on 15 sites a nm². It assumes a free way to where the path begins, which may be a ready hole in the layer, so the real chance may be orders of magnitude lower.", "collisions_per_site_and_s_at_10_Pa": [8400.0, 7600.0, 7000.0], "log10_chance_per_collision_if_the_way_in_is_free": {"rev-vdW-DF2": [-21.3, -18.7, -16.8], "r²SCAN+rVV10": [-21.1, -18.5, -16.7], "optB88-vdW": [-22.7, -19.8, -17.8], "RPBE": [-41.5, -35.3, -31.0], "range": [20.4, 16.8, 14.3], "range_without_RPBE": [1.6, 1.3, 1.1]}}}, "in_rev-vdW-DF2": {"apart": {"Al(CH3)2Cl*": "Cl to 1 Al; Al to a spectator's I", "CH3*": "C to 1 Al"}, "along_the_path": {"before": {"eV_against_the_top_on_the_structures_mesh": -0.25, "parting_Al1–C6_Å": 1.96, "bonded": "Al to 1 Al; Cl to 1 Al"}, "top": {"eV_against_the_top_on_the_structures_mesh": 0.0, "parting_Al1–C6_Å": 2.0, "bonded": "Al to 3 Al; Cl to 1 Al"}, "after": {"eV_against_the_top_on_the_structures_mesh": -0.13, "parting_Al1–C6_Å": 2.34, "bonded": "Al to 4 Al and 1 Ti; C to 1 Al; Cl to 1 Al"}}, "at_the_top": {"bonds_to_the_slab_Å": {"Al1–Al(s)": [2.89, 2.91, 2.94], "Cl10–Al(s)": [2.31]}, "own_bonds_Å": {"Al1–C2": 1.97, "Al1–C6": 2.0, "Al1–Cl10": 2.37}, "bader_charge_e": -0.54, "bader_charges_e": {"C2": -0.71, "C6": -0.84, "Cl10": -0.89}, "work_function_eV": {"the_layer_alone": 5.03, "with_it": 4.83}, "wavenumbers_cm-1": "5i 102 106 122 131 145 182 207 221 226 279 292 506 554 633 664 686 712 1165 1180 1372 1381 1391 1397 2873 2929 2961 3002 3032 3049", "to_the_nearest_spectators_Å": ["H7–I(l) 2.66", "H7–I(l) 2.76", "H8–I(l) 2.96"]}}, "notes": ["On the clean face's lowest proposed path DFT found no saddle, as it only falls towards the products, so there is no top to compare.", "Al(CH3)2Cl* is bound differently on the clean face (Al to 4 Al and 1 Ti; Cl to 2 Al), so the two faces' values are of unlike states.", "In RPBE the reactant lies above the free molecule at this structure, so barriers and rates from that state mean little there."], "doubts": ["Some of these results are doubtful; see the notes after them."], "notes_on_the_results": {"doubts": ["Al(CH3)2Cl*, with the layer, moves an atom of the slab by about 1.58 Å, so it doesn't simply lie on the face as that was cut.", "In rev-vdW-DF2 1 of 5 starts of Al(CH3)2Cl* didn't stay as they were. The lowest of those moved an atom of the surface by 1.9 Å, 0.07 eV above the given state.", "In rev-vdW-DF2 3 of 4 starts of Al(CH3)2Cl* on the clean face didn't stay as they were. The lowest of those became Al(CH3)Cl* + CH3*, 0.35 eV below the given state, which may be short-lived.", "In rev-vdW-DF2 4 of 5 starts of CH3* didn't stay as they were. The lowest of those moved an atom of the surface by 2.0 Å, 0.61 eV below the given state, which may be short-lived.", "The top, with the layer, moves an atom of the slab by about 1.23 Å, so it doesn't simply lie on the face as that was cut."]}, "run_times": ["a search for a fragment's layers with the learned potential PET-MAD (102 atoms): 2,331 s on 16 vCPUs (AMD EPYC).", "anneals by molecular dynamics, and relaxations with a learned potential, and not DFT (93 atoms): 126 s on one shared H100.", "relaxations with a learned potential, and not DFT (93 atoms): 3 s on one shared H100.", "rev-vdW-DF2 relaxation of a slab in our DFT code, 5 runs (93 atoms): 80 to 171 s each on 16 vCPUs (AMD EPYC, Intel Xeon).", "rev-vdW-DF2 single point on a slab in our DFT code, with a search for lower electronic states, 4 runs (93 to 103 atoms): 29 to 404 s each on 16 vCPUs (AMD EPYC, Intel Xeon).", "a search for a fragment's poses with the learned potential PET-MAD (94 atoms): 1,115 s on 16 vCPUs (Intel Xeon).", "a search for a step's saddles with the learned potential PET-MAD, 3 runs (94 to 103 atoms): 691 to 2,333 s each on 16 vCPUs (AMD EPYC, Intel Xeon).", "a search for a fragment's poses among spectators with the learned potential PET-MAD (103 atoms): 727 s on 16 vCPUs (Intel Xeon).", "rev-vdW-DF2 search for a saddle and its ends in our DFT code, with the learned potential PET-MAD choosing the steps, 2 runs (103 atoms): 674 to 709 s each on 16 vCPUs (AMD EPYC, Intel Xeon).", "r²SCAN+rVV10 single point on a slab in our DFT code, with a search for lower electronic states, 2 runs (93 to 103 atoms): 222 to 234 s each on 16 vCPUs (AMD EPYC, Intel Xeon).", "optB88-vdW single point on a slab in our DFT code, with a search for lower electronic states, 2 runs (93 to 103 atoms): 70 to 185 s each on 16 vCPUs (AMD EPYC, Intel Xeon).", "RPBE single point on a slab in our DFT code, with a search for lower electronic states, 2 runs (93 to 103 atoms): 44 to 125 s each on 16 vCPUs (AMD EPYC, Intel Xeon).", "rev-vdW-DF2 force constants of an adsorbate by finite differences in our DFT code, 2 runs (103 atoms): 918 to 1,049 s each on 16 vCPUs (Intel Xeon)."]}